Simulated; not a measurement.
{"formula": "MnTa2O6", "space_group": "Pbcn", "property": "refractive index and optical absorption", "method": {"name": "r²SCAN+U by independent particles, moved to HSE06's gap, without excitons, local fields, phonons or spin–orbit coupling", "program": "dft", "known_error": "We have no test on magnets, and in our tests on 54 other crystals with direct gaps over 1.2 eV, it missed the refractive index measured below the gap by 3% on average."}, "notes": ["In a magnet one shift for all transitions is crude, and those within an ion's own shell, which colour many such crystals, are missing.", "Spin–orbit coupling, which is left out, narrows the band gap by an estimated 0.09 eV, and may move the onsets by as much.", "The onsets share the error of HSE06's gap. In our tests on 44 magnetic insulators of 3d metals, HSE06 missed the measured gap, mostly an edge of absorption, by 0.7 eV on average, and was usually too wide.", "Coordinates of k are in the reciprocal axes of the conventional cell.", "The remaining notes are on the crystal's structure and ground state.", "A crystal with this formula and space group has been made, but this one began from another, predicted structure, and needn't have the same arrangement of atoms.", "In our tests on oxides of divalent Mn or Ni, the gap in r²SCAN with a U was mostly too narrow, by up to 1.8 eV.", "r²SCAN+U can choose the wrong magnetic order, or give one to a crystal that really has none."], "structure": {"cell": {"a": 4.737, "b": 17.238, "c": 5.145}, "sites": [["Mn", "4c", 0, 0.1064, 0.25], ["Ta", "4c", 0, 0.4456, 0.25], ["Ta", "4c", 0, 0.7808, 0.25], ["O", "8d", 0.217, 0.4658, 0.5678], ["O", "8d", 0.2331, 0.1292, 0.6104], ["O", "8d", 0.2376, 0.2123, 0.0725]], "relaxed_in": "r²SCAN+U (U = 1.7 eV on Mn)", "starting_structure": "a calculated one from the Materials Project"}, "values": {"refractive_index_at_long_wavelengths": 2.19, "electronic_permittivity": 4.8, "refractive_index_at_589_nm": 2.26, "refractive_index_at_589_nm_by_polarisation": {"along a": 2.3, "along b": 2.23, "along c": 2.26}, "birefringence_at_long_wavelengths": 0.056, "birefringence_at_589_nm": 0.067, "abbe_number": 21, "onset_of_direct_absorption_at_1_per_μm_eV": 3.35, "onset_above_band_gap_eV": 0.14, "onset_of_direct_absorption_at_10_per_μm_eV": 3.79, "direct_absorption_at_589_nm_per_μm": 0, "efficiency_of_an_ideal_solar_cell_0.5_μm_thick_by_direct_absorption_percent": 1.9}, "measured": ["Measured: size of the birefringence 0.15 (manganotantalite, single crystal, at 589 nm)."], "ground_state": {"method": "r²SCAN+U", "program": "dft", "energy_above_hull_meV_per_atom": 8, "magnetic_order": "antiferromagnetic"}, "notes_on_the_results": {"notes": ["Every transition is moved up by 0.93 eV, which makes the least direct gap 3.26 eV, as in HSE06. The band gap in HSE06 is 3.21 eV, and without phonons nothing is absorbed between the two.", "The transition across r²SCAN+U's least direct gap, at a point near k = (0, 0.5, 0.3), is weak: its Kane energy 2|p|²/m is 0.01 eV, as a mean over polarisations (0.02 along a, 0.02 along b and 0.00 along c). That is summed over the 2 transitions within about 0.03 eV of the lowest. The first transition at that point whose mean Kane energy is 1 eV or more lies 1.97 eV higher.", "Some polarisation reaches 1 per μm at 3.32 eV, and at 3.40 eV all of them do, a spread of 0.08 eV. By axis, it is first reached at 3.35 eV along a, 3.40 eV along b and 3.32 eV along c.", "Up to 10 eV, the mean ε₂, smoothed by 0.1 eV, has peaks of 1.2 at 3.8 eV and 6.1 at 6.8 eV.", "The remaining notes are on the crystal's structure and ground state.", "The crystal lies 8 meV per atom above another structure of this formula, a measured one (COD 8103683) in space group Pbcn too but with its atoms arranged differently."]}, "run_times": {"this_property": ["HSE06 single point with band energies (36 atoms, 18 k-points, bands at 10 k-points, spin-polarised): 2.1 min on 16 vCPUs (AMD EPYC).", "r²SCAN+U single point with independent-particle optics (36 atoms, 96 k-points, 310 bands, k·p interpolation between the k-points, spin-polarised): 5.2 min on 16 vCPUs (Intel Xeon).", "r²SCAN+U single point with independent-particle optics (36 atoms, 96 k-points, 1 k-point for the optics, 109 empty bands, spin-polarised): 2.0 min on 16 vCPUs (Intel Xeon).", "Together these used 2.5 vCPU-hours."]}}